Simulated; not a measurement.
{"formula": "Sc5HfIn6", "space_group": "Immm", "property": "electric field gradients and quadrupole couplings", "method": {"name": "r²SCAN", "program": "dft", "known_error": "In our tests on 74 crystals, none a known magnet or with a U, 83 quadrupole couplings lay typically 10% from the measured ones, but small ones can be far off, and in four salts with nearly degenerate d orbitals Fe's Mössbauer splittings were mostly 1.6 to 3 times too large."}, "notes": ["The gradients are for atoms at rest. Vzz is the tensor's principal value of largest size. A coupling is the size of eQVzz/h, for the isotope's tabulated quadrupole moment Q (Stone, IAEA, INDC(NDS)-0833, 2021). A site's number counts its element's sites in the structure's order.", "Spin–orbit coupling is left out, which can move the gradients at and beside Hf and In. In our tests it moved some heavy elements' by next to nothing, and Bi's in Bi₂Se₃ by over half.", "The gradients are those of the magnetic state, whose order, uneven filling of the orbitals or slight distortion can give a site a gradient or an asymmetry that the structure's symmetry forbids. Where it makes a site's atoms differ, the largest is given. An NQR line leaves out the hyperfine field of that order, which would split it.", "The remaining notes are on the crystal's structure and ground state.", "r²SCAN can give a metal moments that are too large, or that the real one lacks, and can choose the wrong order."], "caution": "Some of these results are doubtful; see the notes after them.", "structure": {"cell": {"a": 4.483, "b": 8.806, "c": 13.436}, "sites": [["Sc", "2a", 0, 0, 0], ["Sc", "4i", 0, 0, 0.3354], ["Sc", "4j", 0.5, 0, 0.1676], ["Hf", "2d", 0.5, 0, 0.5], ["In", "4h", 0, 0.2512, 0.5], ["In", "8l", 0, 0.2493, 0.1663]], "relaxed_in": "r²SCAN", "starting_structure": "a calculated one from the Alexandria database"}, "values": {"sites": {"Sc1": {"Vzz_1e21_V_per_m2": 1.32, "asymmetry": 0.37, "isotope": "45Sc", "quadrupole_coupling_size_MHz": 7.04, "highest_NQR_line_MHz": 1.49}, "Sc2": {"Vzz_1e21_V_per_m2": 1.62, "asymmetry": 0.15, "isotope": "45Sc", "quadrupole_coupling_size_MHz": 8.63, "highest_NQR_line_MHz": 1.84}, "Sc3": {"Vzz_1e21_V_per_m2": 1.04, "asymmetry": 0.19, "isotope": "45Sc", "quadrupole_coupling_size_MHz": 5.52, "highest_NQR_line_MHz": 1.18}, "Hf": {"Vzz_1e21_V_per_m2": 4.8, "asymmetry": 0.34, "isotope": "177Hf", "quadrupole_coupling_size_MHz": 392, "highest_NQR_line_MHz": 82.9}, "In1": {"Vzz_1e21_V_per_m2": -13.7, "asymmetry": 0.14, "Vzz_axis": "along b", "isotope": "115In", "quadrupole_coupling_size_MHz": 256, "highest_NQR_line_MHz": 42.7}, "In2": {"Vzz_1e21_V_per_m2": -13.9, "asymmetry": 0.06, "Vzz_axis": "along b", "isotope": "115In", "quadrupole_coupling_size_MHz": 260, "highest_NQR_line_MHz": 43.3}}}, "ground_state": {"method": "r²SCAN", "program": "dft", "energy_above_hull_meV_per_atom": 11, "magnetic_order": "antiferromagnetic", "kind_of_order_is_decided_in_this_method": false}, "notes_on_the_results": {"notes": ["By Löwdin's projections, In1's p orbital along the axis of Vzz holds 1.02 electrons, and the two across it 0.75 each on average; In2's p orbital along the axis of Vzz holds 1.03 electrons, and the two across it 0.75 each on average. These counts move charge from anions to cations, so they compare only between sites with like neighbours, and to about 0.03 electron. In our tests such counts followed large changes of a gradient, but not always those of about 10%.", "At Sc1, Sc2, Sc3 and Hf, a coarser mesh of k-points may change the gradient by up to a quarter, or by 0.04 × 10²¹ V/m² where it is small.", "The remaining notes are on the crystal's structure and ground state.", "The magnetic order is undecided, since the lowest states are too close to rank with confidence."]}, "run_times": {"this_property": ["r²SCAN single point with electric field gradients, 2 runs (24 atoms, spin-polarised): 97 s (162 k-points) and 2.3 min (336 k-points) on 16 vCPUs (AMD EPYC).", "r²SCAN single point (24 atoms, 162 k-points, spin-polarised): 86 s on 16 vCPUs (AMD EPYC).", "Together these used 85 vCPU-minutes."]}}